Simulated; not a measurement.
{"series": "Core levels after a step on several surfaces: first Hf(NMe₂)₄ dissociates at its bond to NMe₂; and in this step the fragment gives NMe₂ to the face", "what_changes": "the surface", "about": "These values are gathered from the members' own records, and the series may have further members that aren't given here. A pair of members is compared in the methods that have both. The methods disagree on it if two put it in opposite orders, each by more than any stated margin, and it's otherwise too close to tell if one is within that margin. Signs are counted likewise. A percentage is null where the mean size is within the margin. Agreement between methods doesn't show that they're right.", "quantities": [{"quantity": "Hf 4f7/2 binding energy from the clean face's vacuum level, in eV", "methods_and_checks": ["Plane-wave PAW DFT in VASP 6.6.1, as the difference of total energies with and without a core hole, corrected on a surface for the hole's periodic images. Each functional takes the same structure, which r²SCAN+rVV10 in our DFT code relaxed, mostly from a learned potential's proposal. Each element's binding energies are tied to one measured line, so the functionals' agreement on their size shows little, and it's their changes between members that test them. The runs have a frozen core, and on our test molecules r²SCAN's 2p shifts of Al, Si, P and S were on average 6 to 7% larger than all-electron PySCF's, by up to 0.6 eV, and some metals' were off by as large a share or more. A small shift whose initial- and final-state parts nearly cancel can be off by a larger one. A member with unlike atoms of an element gives the sort that its note names. Unless the quantity names an element, that atom can be of another element from one member to the next, as the one that binds comes first. Outside metals each face has its own zero, its vacuum level, so a change of binding energy between faces includes that of their potentials, and spectra wouldn't show it as it stands. Members can differ in their site and coverage, and their own records have the known errors."], "members": [{"member": "bare Ge(100), with buckled dimers (p(2×2))", "note": "4f7/2 of Hf in C6H18HfN3, bonded to 2 N and 2 H, and to 2 Ge of the surface; its own record has a doubt; its sort is unchecked against measurements. Its energy was slow to settle, probably as electrons drifted into a level that the hole pulls down, so every functional's value may include some or all of that transfer.", "HSE06": 20.85, "PBEsol": 20.5}, {"member": "bare amorphous InGaZnO₄", "note": "4f7/2 of Hf in C4H12HfN2, bonded to 2 N, and to 3 O of the surface; its own record has a doubt; its sort is unchecked against measurements", "r²SCAN": 21.22, "HSE06": 21.23, "PBEsol": 20.89}, {"member": "bare monoclinic HfO₂(-111)", "note": "4f7/2 of Hf in C4H12HfN2, bonded to 2 N, and to 3 O of the surface; its sort is unchecked against measurements", "r²SCAN": 20.81, "HSE06": 20.8, "PBEsol": 20.54}, {"member": "bare monoclinic ZrO₂(-111)", "note": "4f7/2 of Hf in C4H12HfN2, bonded to 2 N, and to 3 O of the surface; its sort is unchecked against measurements", "r²SCAN": 21.75, "HSE06": 21.81, "PBEsol": 21.39}, {"member": "bare wurtzite ZnO(10-10)", "note": "4f7/2 of Hf in C4H12HfN2, bonded to 2 N, and to 3 O of the surface; its sort is unchecked against measurements", "r²SCAN": 21.56, "HSE06": 21.58, "PBEsol": 21.21}]}, {"quantity": "N 1s binding energy from the clean face's vacuum level, in eV", "methods_and_checks": ["Plane-wave PAW DFT in VASP 6.6.1, as the difference of total energies with and without a core hole, corrected on a surface for the hole's periodic images. Each functional takes the same structure, which r²SCAN+rVV10 in our DFT code relaxed, mostly from a learned potential's proposal. Each element's binding energies are tied to one measured line, so the functionals' agreement on their size shows little, and it's their changes between members that test them. The runs have a frozen core, and on our test molecules r²SCAN's 2p shifts of Al, Si, P and S were on average 6 to 7% larger than all-electron PySCF's, by up to 0.6 eV, and some metals' were off by as large a share or more. A small shift whose initial- and final-state parts nearly cancel can be off by a larger one. A member with unlike atoms of an element gives the sort that its note names. Unless the quantity names an element, that atom can be of another element from one member to the next, as the one that binds comes first. Outside metals each face has its own zero, its vacuum level, so a change of binding energy between faces includes that of their potentials, and spectra wouldn't show it as it stands. Members can differ in their site and coverage, and their own records have the known errors."], "members": [{"member": "bare Ge(100), with buckled dimers (p(2×2))", "note": "1s of N in C6H18HfN3, bonded to 2 C, and to Ge of the surface; its sort is unchecked against measurements", "r²SCAN": 403.14, "HSE06": 403.07, "PBEsol": 403.21}, {"member": "bare amorphous InGaZnO₄", "note": "1s of N in C2H6N, bonded to 2 C, and to Ga and In of the surface; its own record has a doubt; its sort is unchecked against measurements", "r²SCAN": 404.94, "HSE06": 405.09, "PBEsol": 405.03}, {"member": "bare monoclinic HfO₂(-111)", "note": "1s of N in C2H6N, bonded to 2 C, and to Hf of the surface; the mean of 1 at 402.14 and 1 at 402.99 in r²SCAN; its sort is unchecked against measurements", "r²SCAN": 402.57, "HSE06": 402.6, "PBEsol": 402.76}, {"member": "bare monoclinic ZrO₂(-111)", "note": "1s of N in C2H6N, bonded to 2 C, and to Zr of the surface; the mean of 1 at 402.06 and 1 at 402.64 in r²SCAN; its sort is unchecked against measurements", "r²SCAN": 402.35, "HSE06": 402.37, "PBEsol": 402.56}, {"member": "bare wurtzite ZnO(10-10)", "note": "1s of N in C4H12HfN2, bonded to 2 C and Hf, and to Zn of the surface; its sort is unchecked against measurements", "r²SCAN": 403.36, "HSE06": 403.42, "PBEsol": 403.52}], "agreement": {"margin": 0.1, "all methods": {"on_each_member's_sign": {"agree": 5, "disagree": 0}, "on_each_pair's_order": {"agree": 10, "disagree": 0}}, "HSE06 against r²SCAN": {"on_each_member's_sign": {"agree": 5, "disagree": 0}, "on_each_pair's_order": {"agree": 10, "disagree": 0}, "mean_difference": 0.038, "mean_absolute_difference_as_percent_of_the_mean_size": 0.0, "mean_absolute_difference_in_changes_between_members_as_percent_of_their_mean_size": 8.0}, "PBEsol against r²SCAN": {"on_each_member's_sign": {"agree": 5, "disagree": 0}, "on_each_pair's_order": {"agree": 10, "disagree": 0}, "mean_difference": 0.144, "mean_absolute_difference_as_percent_of_the_mean_size": 0.0, "mean_absolute_difference_in_changes_between_members_as_percent_of_their_mean_size": 6.4}}}, {"quantity": "C 1s binding energy from the clean face's vacuum level, in eV", "methods_and_checks": ["Plane-wave PAW DFT in VASP 6.6.1, as the difference of total energies with and without a core hole, corrected on a surface for the hole's periodic images. Each functional takes the same structure, which r²SCAN+rVV10 in our DFT code relaxed, mostly from a learned potential's proposal. Each element's binding energies are tied to one measured line, so the functionals' agreement on their size shows little, and it's their changes between members that test them. The runs have a frozen core, and on our test molecules r²SCAN's 2p shifts of Al, Si, P and S were on average 6 to 7% larger than all-electron PySCF's, by up to 0.6 eV, and some metals' were off by as large a share or more. A small shift whose initial- and final-state parts nearly cancel can be off by a larger one. A member with unlike atoms of an element gives the sort that its note names. Unless the quantity names an element, that atom can be of another element from one member to the next, as the one that binds comes first. Outside metals each face has its own zero, its vacuum level, so a change of binding energy between faces includes that of their potentials, and spectra wouldn't show it as it stands. Members can differ in their site and coverage, and their own records have the known errors."], "members": [{"member": "bare Ge(100), with buckled dimers (p(2×2))", "note": "1s of C in C6H18HfN3, bonded to 3 H and N; the mean of 2 at 290.50 and 4 at 291.33 in r²SCAN; its sort is unchecked against measurements", "r²SCAN": 291.05, "HSE06": 291.02, "PBEsol": 290.9}, {"member": "bare amorphous InGaZnO₄", "note": "1s of C in C2H6N, bonded to 3 H and N; the mean of 2 at 290.95 and 2 at 291.57 in r²SCAN; its own record has a doubt; its sort is unchecked against measurements", "r²SCAN": 291.26, "HSE06": 291.33, "PBEsol": 291.16}, {"member": "bare monoclinic HfO₂(-111)", "note": "1s of C in C2H6N, bonded to 3 H and N; its sort is unchecked against measurements", "r²SCAN": 290.17, "HSE06": 290.17, "PBEsol": 290.17}, {"member": "bare monoclinic ZrO₂(-111)", "note": "1s of C in C2H6N, bonded to 3 H and N; the mean of 3 at 290.20 and 1 at 291.09 in r²SCAN; its sort is unchecked against measurements", "r²SCAN": 290.42, "HSE06": 290.44, "PBEsol": 290.41}, {"member": "bare wurtzite ZnO(10-10)", "note": "1s of C in C2H6N, bonded to 3 H and N; its sort is unchecked against measurements", "r²SCAN": 290.64, "HSE06": 290.7, "PBEsol": 290.55}], "agreement": {"margin": 0.1, "all methods": {"on_each_member's_sign": {"agree": 5, "disagree": 0}, "on_each_pair's_order": {"agree": 10, "disagree": 0}}, "HSE06 against r²SCAN": {"on_each_member's_sign": {"agree": 5, "disagree": 0}, "on_each_pair's_order": {"agree": 10, "disagree": 0}, "mean_difference": 0.024, "mean_absolute_difference_as_percent_of_the_mean_size": 0.0, "mean_absolute_difference_in_changes_between_members_as_percent_of_their_mean_size": 9.3}, "PBEsol against r²SCAN": {"on_each_member's_sign": {"agree": 5, "disagree": 0}, "on_each_pair's_order": {"agree": 10, "disagree": 0}, "mean_difference": -0.07, "mean_absolute_difference_as_percent_of_the_mean_size": 0.0, "mean_absolute_difference_in_changes_between_members_as_percent_of_their_mean_size": 13.9}}}, {"quantity": "shift from the substrate's own line, of a surface atom that the species has changed, in eV", "methods_and_checks": ["Plane-wave PAW DFT in VASP 6.6.1, as the difference of total energies with and without a core hole, corrected on a surface for the hole's periodic images. Each functional takes the same structure, which r²SCAN+rVV10 in our DFT code relaxed, mostly from a learned potential's proposal. Each element's binding energies are tied to one measured line, so the functionals' agreement on their size shows little, and it's their changes between members that test them. The runs have a frozen core, and on our test molecules r²SCAN's 2p shifts of Al, Si, P and S were on average 6 to 7% larger than all-electron PySCF's, by up to 0.6 eV, and some metals' were off by as large a share or more. A small shift whose initial- and final-state parts nearly cancel can be off by a larger one. A member with unlike atoms of an element gives the sort that its note names. Unless the quantity names an element, that atom can be of another element from one member to the next, as the one that binds comes first. Outside metals each face has its own zero, its vacuum level, so a change of binding energy between faces includes that of their potentials, and spectra wouldn't show it as it stands. Members can differ in their site and coverage, and their own records have the known errors."], "members": [{"member": "bare Ge(100), with buckled dimers (p(2×2))", "note": "3d5/2 of surface Ge bonded to 3 Ge, and to N of the species; the mean of 2 at 0.22 and 1 at 0.52 in r²SCAN; its sort is unchecked against measurements", "r²SCAN": 0.32, "HSE06": 0.37, "PBEsol": 0.27}, {"member": "bare TiN(100)", "note": "2p3/2 of surface Ti bonded to 5 N, and to N of the species; its own record has a doubt; its sort is unchecked against measurements", "r²SCAN": 0.13, "RPBE": 0.08, "PBEsol": 0.09}, {"member": "bare amorphous InGaZnO₄", "note": "1s of surface O bonded to 3 Zn, and to Hf of the species; its own record has a doubt; its sort is unchecked against measurements", "r²SCAN": -0.12, "HSE06": -0.13, "PBEsol": -0.05}, {"member": "bare monoclinic HfO₂(-111)", "note": "1s of surface O bonded to Hf, and to Hf of the species; its sort is unchecked against measurements", "r²SCAN": -0.63, "HSE06": -0.67, "PBEsol": -0.61}, {"member": "bare monoclinic ZrO₂(-111)", "note": "1s of surface O bonded to 3 Zr, and to Hf of the species; the mean of 1 at 0.41 and 1 at 0.85 in r²SCAN; its sort is unchecked against measurements", "r²SCAN": 0.63, "HSE06": 0.66, "PBEsol": 0.59}, {"member": "bare wurtzite ZnO(10-10)", "note": "2p3/2 of surface Zn bonded to O, and to 2 N of the species; its sort is unchecked against measurements", "r²SCAN": 1.41, "HSE06": 1.46, "PBEsol": 1.31}], "agreement": {"margin": 0.1, "all methods": {"on_each_member's_sign": {"agree": 4, "disagree": 0, "too_close_to_tell": 2}, "on_each_pair's_order": {"agree": 15, "disagree": 0}}, "PBEsol against r²SCAN": {"on_each_member's_sign": {"agree": 4, "disagree": 0, "too_close_to_tell": 2}, "on_each_pair's_order": {"agree": 15, "disagree": 0}, "mean_difference": -0.0233, "mean_absolute_difference_as_percent_of_the_mean_size": 9.9, "mean_absolute_difference_in_changes_between_members_as_percent_of_their_mean_size": 8.4}, "HSE06 against r²SCAN": {"on_each_member's_sign": {"agree": 5, "disagree": 0}, "on_each_pair's_order": {"agree": 10, "disagree": 0}, "mean_difference": 0.016, "mean_absolute_difference_as_percent_of_the_mean_size": 5.8, "mean_absolute_difference_in_changes_between_members_as_percent_of_their_mean_size": 5.0}}}]}